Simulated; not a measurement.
{"formula": "MnFeRuAs", "space_group": "F-43m", "property": "altermagnetism and spin splitting", "method": {"name": "r²SCAN", "program": "dft", "known_error": "Its classing of a given order agreed with a second analysis for all 137 antiferromagnets in our tests, so it is as sure as the calculated order and structure."}, "notes": ["The remaining notes are on the crystal's structure and ground state.", "r²SCAN puts the magnetic metals Cr, Fe and Co too low in energy beside many of their compounds, so one that has been made can seem unstable, most of all where that element is among its competing phases.", "r²SCAN can give a metal moments that are too large, or that the real one lacks, and can choose the wrong order."], "caution": "The crystal's structure or ground state is in some doubt; see the notes after the results.", "values": {"is_altermagnet": false, "largest_spin_moment_within_a_sphere_μB": 3.33}, "structure": {"cell": {"a": 5.904}, "sites": [["Mn", "4a", 0, 0, 0], ["Fe", "4c", 0.25, 0.25, 0.25], ["Ru", "4d", 0.75, 0.75, 0.75], ["As", "4b", 0.5, 0.5, 0.5]], "relaxed_in": "r²SCAN", "starting_structure": "a calculated one from the Open Quantum Materials Database"}, "ground_state": {"method": "r²SCAN", "program": "dft", "energy_above_hull_meV_per_atom": 233, "magnetic_order": "antiferromagnetic"}, "notes_on_the_results": {"notes": ["In the calculated order, spins are opposed in 1/4 of the Fe–Mn pairs at 2.56 Å. The real crystal's pattern can be another.", "It isn't an altermagnet, since a translation takes one spin's atoms to the other's, which makes the two spins' bands the same at every k-point. None of the orders that were searched is one.", "The remaining notes are on the crystal's structure and ground state.", "In its magnetic order, a distortion strains the crystal by up to 1.5% and shifts atoms by up to 0.05 Å, which is averaged out in the structure that is given."]}}